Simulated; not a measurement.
{"formula": "RbGdF4", "space_group": "P4/mmm", "property": "relaxed structure and formation energy", "method": {"name": "r²SCAN", "program": "dft", "known_error": "On oxides and halides in our tests, it missed measured formation enthalpies by 0.07 eV per atom and volumes by 1% on average. Its competing phases and elements may have used any of our builds. Put on one zero, their energies agreed within 0.13 meV per atom in nine of ten, but about one magnetic run in fifty ended in another state."}, "notes": ["A learned potential took the relaxation's first steps, and DFT finished it. No distortion of lower symmetry was looked for, except any that an order of spins or orbitals brings, so the crystal may be unstable against one.", "The hull is built from a list of measured and predicted phases of these elements, in the same method. Most of those were relaxed by a learned potential and then loosely by DFT, which in a few left the potential's cell as it was.", "The formation energy is relative to bcc Rb, ferromagnetic hcp Gd and F₂ molecules.", "The gap of a halide in r²SCAN is typically 25 to 35% too narrow, by our tests.", "r²SCAN can choose the wrong magnetic order, or give one to a crystal that really has none."], "caution": "Some of these results are doubtful; see the notes after them.", "values": {"formation_energy_eV_per_atom": -3.919, "energy_above_hull_meV_per_atom": 28, "cohesive_energy_eV_per_atom": 5.3, "band_gap_eV": 5.87, "gap_is_direct": false, "least_direct_gap_eV": 6.14, "density_g_per_cm3": 5.27, "volume_Å3_per_atom": 16.75, "magnetic_order": "ferromagnetic", "kind_of_order_is_decided_in_this_method": false, "net_moment_μB_per_formula_unit": 7.0, "dimensions_of_bonding": 3, "is_polar": false, "nearest_neighbours_Å": {"Gd–F": 2.34, "Rb–F": 2.8}, "neighbours": {"Rb": "8 F at 2.80 Å", "Gd": "8 F at 2.34 Å [GdF₈ cube]", "F": "2 Gd at 2.34 Å (114° apart) and 2 Rb at 2.80 Å"}, "shortest_distances_of_other_pairs_Å": {"Rb–Rb": 3.92, "Gd–Gd": 3.92}, "lowest_mixture_of_other_formulas": [{"formula": "Rb2GdF5", "space_group": "Pnma", "share_of_atoms": 0.533, "formation_energy_eV_per_atom": -3.698, "structure_is_by_analogy": true}, {"formula": "RbGd3F10", "space_group": "Fm-3m", "share_of_atoms": 0.467, "formation_energy_eV_per_atom": -4.227, "structure_is_from": "the Materials Project"}], "energy_above_that_mixture_meV_per_atom": 26}, "structure": {"cell": {"a": 3.917, "c": 6.551}, "sites": [["Rb", "1a", 0, 0, 0], ["Gd", "1d", 0.5, 0.5, 0.5], ["F", "4i", 0, 0.5, 0.3046]], "relaxed_in": "r²SCAN", "before_relaxation": {"source": "a calculated one, made by putting other elements into a structure from the Materials Project or the Crystallography Open Database and relaxing it with the learned potential PET-OMat", "space_group": "P4/mmm", "cell": {"a": 3.968, "c": 6.621}, "sites": [["Rb", "1a", 0, 0, 0], ["Gd", "1d", 0.5, 0.5, 0.5], ["F", "4i", 0, 0.5, 0.3053]]}}, "notes_on_the_results": {"notes": ["The lowest orders that were compared lie within 1 meV per magnetic atom of each other, so in this method the crystal would order only below about 10 K, if at all, unless other pairs of spins couple more strongly.", "Through its 8 F, Gd shares edges with 4 Gd. That count leaves out Rb.", "The crystal lies 28 meV per atom above another structure of this formula, one built by analogy with a form of RbNdF₄, in space group Pnma. That structure has a formation energy of −3.948 eV per atom and 15.3 Å³ per atom, and is listed with 24 atoms in its primitive cell. On its own mesh of k-points, that structure's gap is 6.2 eV in r²SCAN (a full calculation may find another magnetic order, and a gap that differs by about 1 eV).", "The magnetic order is undecided, since the lowest states are too close to rank with confidence.", "The band gap runs from the top of the valence bands at M in the majority spin to the bottom of the conduction bands at A in the other. The least direct gap within one spin lies at A."]}, "run_times": {"relaxation_and_ground_state": ["r²SCAN single point, 13 runs (spin-polarised): from 5 s (6 atoms, 96 k-points) to 24 s (12 atoms, 196 k-points) on 4 vCPUs, summing to 2.3 min.", "r²SCAN relaxation (6 atoms, 96 k-points, spin-polarised, 4 steps): 7 s on 4 vCPUs (AMD EPYC 9R45).", "r²SCAN single point with band energies, 2 runs (6 atoms, 392 k-points, spin-polarised): 11 s (bands at 67 k-points) and 16 s (bands at 6 k-points) on 4 vCPUs (Intel Xeon 6975P-C).", "Together these used 11 vCPU-minutes."]}}